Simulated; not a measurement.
{"formula": "C4H5N9Zn", "space_group": "P2_1/c", "property": "point defect", "of": {"defect": "H vacancy", "site": ["H", "4e", 0.1506, 0.6304, 0.7458]}, "method": {"name": "HSE06 supercell at one k-point, with the atoms held where r²SCAN+rVV10 left them after a search in PBEsol, and corrected for its size", "program": "VASP 6.6.1, with our DFT code for the band gap and the permittivities, and pydefect 0.10.1 for the correction"}, "notes": ["Charges from +3 to −1 were calculated, in a supercell of 152 atoms whose images lie 10.2 Å apart. There, at one mean-value k-point, away from Γ, VASP relaxed eleven defect structures with PBEsol, and then, with r²SCAN+rVV10, the best at each charge that the defect held. A relaxation stops, often at its first step in the second functional, once it is predicted to gain under 4 meV more in the first or 8 meV in the second, and that gain is counted. One that runs out of steps may have up to 50 meV left. The size correction (after Kumagai and Oba) uses a static permittivity of 3.1 to 3.7 by axis. Of three sites it is on the one that is lowest at a charge of +1, by 0.29 and 0.58 eV in PBEsol. Its other charges were started only there, and on another site its levels may differ. Of the five sites that H has, only three were calculated.", "The remaining notes are on the crystal's structure and ground state.", "The gap in r²SCAN+rVV10 is typically 20 to 30% too narrow, by our tests."], "caution": "Some of these results are doubtful; see the notes after them.", "structure": {"cell": {"a": 7.669, "b": 13.681, "c": 10.192, "beta": 129.6}, "sites": [["Zn", "4e", 0.0185, 0.1363, 0.4586], ["C", "4e", 0.016, 0.7462, 0.7954], ["C", "4e", 0.2111, 0.6958, 0.8259], ["C", "4e", 0.4375, 0.571, 0.3167], ["C", "4e", 0.4578, 0.6633, 0.4025], ["N", "4e", 0.0784, 0.2287, 0.634], ["N", "4e", 0.0969, 0.1818, 0.3172], ["N", "4e", 0.246, 0.5472, 0.1635], ["N", "4e", 0.2548, 0.2085, 0.2075], ["N", "4e", 0.2819, 0.0418, 0.6305], ["N", "4e", 0.2647, 0.1548, 0.316], ["N", "4e", 0.3088, 0.7383, 0.2748], ["N", "4e", 0.4104, 0.5002, 0.6224], ["N", "4e", 0.4871, 0.0699, 0.7587], ["H", "4e", 0.1506, 0.6304, 0.7458], ["H", "4e", 0.3324, 0.671, 0.9583], ["H", "4e", 0.3954, 0.721, 0.7493], ["H", "4e", 0.3651, 0.1854, 0.0093], ["H", "4e", 0.4034, 0.6481, 0.477]], "relaxed_in": "r²SCAN+rVV10", "starting_structure": "a measured one from the Crystallography Open Database"}, "values": {"host_band_gap_eV": 5.62, "stable_charges": [1, 0, -1], "transition_levels": [{"charges": "+1/0", "above_valence_band_eV": 2.15, "below_conduction_band_eV": 3.47}, {"charges": "0/-1", "above_valence_band_eV": 4.16, "below_conduction_band_eV": 1.47}]}, "ground_state": {"method": "r²SCAN+rVV10", "program": "our DFT code", "energy_above_hull_meV_per_atom": 242, "magnetic_order": "none"}, "notes_on_the_results": {"notes": ["VASP then ran HSE06 on three of the defect's structures and on the perfect cell, with the atoms held. Those are the states that were stable in r²SCAN or might become so, and the hybrid hasn't tested any other charge. The valence-band top is the perfect cell's highest level, moved by r²SCAN's step from its k-point to the true top, and the gap of 5.6 eV is HSE06's by our DFT code.", "As the Fermi level rises through the gap, the defect's charge goes from +1 to 0, then −1. (+1/0) lies 2.15 eV above the valence-band top and 3.47 eV below the conduction-band bottom. (0/−1) lies 4.16 eV above the valence-band top and 1.47 eV below the conduction-band bottom.", "Counting from the valence-band top, the study from r²SCAN+rVV10's energies, in the same gap, has (+1/0) at 2.03 eV; (0/−1) at 4.16 eV.", "At a charge of +1, one H atom nearby moves 1.7 Å, into the empty site (so that the vacancy is then on that atom's site), and then has 1 C at 1.09 Å. At a charge of 0, with one unpaired electron and 47% of the atoms' spin on one C, one H atom nearby moves 1.0 Å, to lie between two empty sites, and then has 1 C at 1.08 Å. At a charge of −1, its nearest C (at first 1.10 Å away) moves about 0.35 Å outwards.", "At a charge of +1 the vacancy has moved from the site that is named to a neighbouring one, which may be of another kind. Only the nearest neighbours are listed, so longer bonds may be left out.", "HSE06 often makes so wide a gap too narrow, by a few tenths of an eV or, in the widest, by over 2 eV, so levels may lie further from one edge or both than is given, and one just inside the true gap may be missed.", "The remaining notes are on the crystal's structure and ground state.", "Its volume ends 7% smaller than in the measured structure from which it began. The calculation leaves out thermal and zero-point expansion."], "on_the_method": {"known_error": "This sort of defect wasn't checked systematically, but donors' levels deeper than 0.1 eV were 0.3 eV from measured ones on average, and anion vacancies' 0.5 eV."}}, "run_times": {"this_property": ["Our DFT code, r²SCAN single point, 2 runs (76 atoms): 13 s (12 k-points) and 20 s (48 k-points) on 16 vCPUs (AMD EPYC).", "Our DFT code, r²SCAN single point with band energies, 3 runs (76 atoms): from 16 s (12 k-points, bands at 14 k-points) to 40 s (12 k-points, bands at 74 k-points) on 16 vCPUs (AMD EPYC), summing to 74 s.", "Our DFT code, HSE06 single point (76 atoms, 8 k-points): 3.3 min on 32 vCPUs (AMD EPYC).", "Our DFT code, r²SCAN DFPT Γ-point phonons, permittivity and Born charges with their ground state (76 atoms, 12 k-points, further k-points of its own for the field's response): 4.5 min on 16 vCPUs (AMD EPYC).", "pydefect, finite-size charge corrections, 12 runs: 2 to 3 s each on 4 vCPUs, summing to 27 s.", "Its runs, timed or not, include those on the perfect crystal, and the semilocal search for the defect's structures."]}}